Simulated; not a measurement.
{"formula": "MoCo2Ni", "space_group": "I4/mmm", "property": "magnetic ground state among collinear orders", "method": {"name": "r²SCAN", "program": "dft", "known_error": "On metals of V to Ni other than oxides and halides in our tests, it told rightly whether a magnet has a net moment or is an antiferromagnet in 82 of 96, made strong magnets' net moments 14% too large on average, and gave moments to 13 of 22 that have no magnetic order. Its competing phases and elements may have used any of our builds. Put on one zero, their energies agreed within 0.13 meV per atom in nine of ten, but about one magnetic run in fifty ended in another state."}, "notes": ["The moments are spins alone, and a site's is that within a sphere whose radius is about 0.4 of its atom's shortest bond.", "r²SCAN puts the magnetic metals Cr, Fe and Co too low in energy beside many of their compounds, so one that has been made can seem unstable, most of all where that element is among its competing phases.", "Plain r²SCAN's moments in the antiferromagnetic metals that we tested were about right where the measured ones are large, but 1 to 2 μB too high where those are about 2 μB or less. Plain r²SCAN also gives moments, small or large, to many metals that have no magnetic order."], "caution": "Some of these results are doubtful; see the notes after them.", "structure": {"cell": {"a": 4.137, "c": 5.618}, "sites": [["Mo", "2a", 0, 0, 0], ["Co", "4d", 0, 0.5, 0.25], ["Ni", "2b", 0, 0, 0.5]], "relaxed_in": "r²SCAN", "starting_structure": "a calculated one from the Alexandria database"}, "values": {"magnetic_order": "antiferromagnetic", "kind_of_order_is_decided_in_this_method": true, "net_moment_μB_per_formula_unit": 0.0, "site_moments_μB": {"Co": [1.8, -1.8]}, "list_of_orders": [{"order": "the ground state's order (spins opposed in half of the Co–Co pairs at 2.87 Å and none at 2.93 Å)", "energy_meV_per_magnetic_atom": -124}, {"order": "spins opposed in none of the Co–Co pairs at 2.87 Å and all at 2.93 Å", "energy_meV_per_magnetic_atom": -116}, {"order": "spins opposed in all of the Co–Co pairs at 2.87 Å and none at 2.93 Å", "energy_meV_per_magnetic_atom": -18.1}, {"order": "spins opposed in all of the Co–Co pairs at 2.87 Å and all at 2.93 Å", "energy_meV_per_magnetic_atom": -16.8}, {"order": "parallel spins", "energy_meV_per_magnetic_atom": 0}]}, "ground_state": {"method": "r²SCAN", "program": "dft", "energy_above_hull_meV_per_atom": 119}, "notes_on_the_results": {"notes": ["By their coarse meshes of k-points, the list's energies can be several meV off.", "The crystal's relaxation moved far from the starting structure.", "Spins are opposed in all of the Co–Co pairs at 2.81 Å and in none at 2.93 Å. The spins form alternating (001) layers, 2.8 Å apart.", "This is the lowest state found from 32 collinear starts. The list's distances and energies, per Co, are from rougher runs with fewer k-points, on one structure close to the final one. With the two compared states relaxed and with the full k-points, this state lies 85 meV per Co below parallel spins. The list leaves out further states, from −11.8 up.", "The starting and relaxed structures are both distorted forms of one more symmetric crystal, but about different axes of it. The given structure, and any values by direction, are those of one domain of that distortion. A mixture of domains, or warmth, could average the distortion out."]}}